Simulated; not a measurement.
{"formula": "Ca2(PO4)Cl", "space_group": "Pbcm", "property": "electronic permittivity and Born charges", "method": {"name": "HSE06 perturbation theory, with the ions held, on the structure from r²SCAN", "program": "dft", "known_error": "In our tests of HSE06 on 19 crystals without moments, the electronic permittivity was typically 2% from the measured one, and at worst 35% too low."}, "notes": ["The indices and the reflectance, at normal incidence, hold well below the gap and above the vibrations, and the polarisability is by Clausius and Mossotti's relation. A single permittivity is a mean over directions, and the single index and the reflectance follow from the mean electronic permittivity. The principal indices are listed lowest first, and the birefringence is their spread.", "Tensors have x along a and y in the plane of a and b, and a Born tensor is that of the atom at its site's listed position, with a row for each direction of the field. An element's sites are numbered in the structure's order.", "The structure's stability wasn't tested in HSE06.", "The remaining notes are on the crystal's structure and ground state.", "The gap in r²SCAN is typically 20 to 30% too narrow, by our tests."], "structure": {"cell": {"a": 6.169, "b": 6.984, "c": 10.798}, "sites": [["Ca", "4c", 0.1323, 0.25, 0], ["Ca", "4d", 0.37, 0.5286, 0.25], ["P", "4c", 0.6358, 0.25, 0], ["O", "8e", 0.217, 0.576, 0.0231], ["O", "8e", 0.4878, 0.2284, 0.6151], ["Cl", "4d", 0.0124, 0.2878, 0.25]], "relaxed_in": "r²SCAN", "starting_structure": "a measured one from the Crystallography Open Database"}, "values": {"electronic_permittivity": 2.78, "refractive_index": 1.67, "principal_refractive_indices": [1.657, 1.668, 1.677], "birefringence": 0.02, "reflectance_below_the_gap": 0.063, "electronic_polarisability_Å3_per_formula_unit": 10.3, "electronic_permittivity_tensor": [[2.78, 0, 0], [0, 2.74, 0], [0, 0, 2.81]], "born_charges_e": [{"site": "Ca1", "mean": 2.46, "tensor": [[2.65, 0, 0], [0, 2.44, 0.16], [0, 0.12, 2.29]]}, {"site": "Ca2", "mean": 2.46, "tensor": [[2.19, -0.17, 0], [-0.04, 2.51, 0], [0, 0, 2.68]]}, {"site": "P", "mean": 3.35, "tensor": [[3.5, 0, 0], [0, 3.19, -0.13], [0, -0.3, 3.36]]}, {"site": "O1", "mean": -1.79, "tensor": [[-1.78, -0.41, 0.03], [-0.45, -2.19, 0.16], [0.05, 0.21, -1.38]]}, {"site": "O2", "mean": -1.78, "tensor": [[-1.82, -0.25, 0.42], [-0.25, -1.41, 0.07], [0.41, 0.05, -2.13]]}, {"site": "Cl", "mean": -1.13, "tensor": [[-1.13, -0.28, 0], [-0.32, -0.96, 0], [0, 0, -1.3]]}]}, "measured": ["Measured: refractive index 1.663 (at 589 nm, middle principal value).", "Measured: refractive index 1.649 (chlor-spodiosite, at 589 nm, least principal value).", "Measured: refractive index 1.67 (at 589 nm, greatest principal value)."], "ground_state": {"method": "r²SCAN", "program": "dft", "energy_above_hull_meV_per_atom": 0, "magnetic_order": "none"}, "run_times": {"this_property": ["HSE06 single point (32 atoms, 8 k-points): 21 s on 16 vCPUs (AMD EPYC).", "HSE06 DFPT permittivity and Born charges with their ground state (32 atoms, 8 k-points, further k-points of its own for the field's response): 3.0 min on 16 vCPUs (AMD EPYC).", "Together these used 54 vCPU-minutes."]}}